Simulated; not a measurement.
{"formula": "FeAl2O4", "space_group": "I4_1/amd", "property": "altermagnetism and spin splitting", "method": {"name": "r²SCAN+U (U = 2.5 eV on Fe)", "program": "dft", "known_error": "Its classing of a given order agreed with a second analysis for all 137 antiferromagnets in our tests, so it is as sure as the calculated order and structure."}, "notes": ["The remaining notes are on the crystal's structure and ground state.", "In our tests on oxides, the gap in r²SCAN with a U missed measured ones by 0.5 eV on average, and was about as often too wide as too narrow.", "r²SCAN+U can choose the wrong magnetic order, or give one to a crystal that really has none.", "With a U, an order of the d orbitals can distort a crystal far more than it really does."], "caution": "The crystal's structure or ground state is in some doubt; see the notes after the results.", "values": {"is_altermagnet": false, "largest_spin_moment_within_a_sphere_μB": 3.32}, "structure": {"origin_choice": 2, "cell": {"a": 5.715, "c": 8.294}, "sites": [["Fe", "4a", 0, 0.75, 0.125], ["Al", "8d", 0, 0, 0.5], ["O", "16h", 0, 0.0284, 0.2682]], "relaxed_in": "r²SCAN+U (U = 2.5 eV on Fe)", "starting_structure": "a calculated one from the Materials Project"}, "ground_state": {"method": "r²SCAN+U", "program": "dft", "energy_above_hull_meV_per_atom": 0, "magnetic_order": "antiferromagnetic"}, "notes_on_the_results": {"notes": ["In the calculated order, spins are opposed in all of the Fe–Fe pairs at 3.53 Å. The real crystal's pattern can be another.", "It isn't an altermagnet, since an inversion takes one spin's atoms to the other's, which makes the two spins' bands the same at every k-point. None of the orders that were searched is one.", "The remaining notes are on the crystal's structure and ground state.", "The crystal's relaxation began in space group Fd-3m with 14 atoms in the primitive cell, and didn't keep that symmetry.", "The lowest calculated mixture of competing phases rests on the fitted energy of Fe, with which that metal's compounds are usually off by 0.1 eV for each of its atoms, and seldom by over 0.3. Alloys and other metal-rich compounds of Fe are left out in r²SCAN+U, and one of them might lower the mixture."]}}